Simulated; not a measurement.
{"formula": "YAsO3", "space_group": "R-3", "property": "electric field gradients and quadrupole couplings", "method": {"name": "r²SCAN+rVV10", "program": "dft", "known_error": "In our tests on 74 crystals, 83 quadrupole couplings of various elements lay typically 10% from the measured ones, and within 25% four times in five, though small ones can be far off."}, "notes": ["The gradients are for atoms at rest. Vzz is the tensor's principal value of largest size. A coupling is the size of eQVzz/h, for the isotope's tabulated quadrupole moment Q (Stone, IAEA, INDC(NDS)-0833, 2021).", "The remaining notes are on the crystal's structure and ground state.", "The gap in r²SCAN+rVV10 is typically 20 to 30% too narrow, by our tests."], "caution": "The crystal's structure or ground state is in some doubt; see the notes after the results.", "structure": {"cell": {"a": 6, "c": 16.098}, "sites": [["Y", "6c", 0, 0, 0.133], ["As", "6c", 0, 0, 0.3139], ["O", "18f", 0.0506, 0.4972, 0.4154]], "relaxed_in": "r²SCAN+rVV10", "starting_structure": "a calculated one from the Alexandria database"}, "values": {"sites": {"Y": {"Vzz_1e21_V_per_m2": 1.96, "asymmetry": 0.0}, "As": {"Vzz_1e21_V_per_m2": -28.5, "asymmetry": 0.0, "Vzz_axis": "along c", "isotope": "75As", "quadrupole_coupling_size_MHz": 214, "highest_NQR_line_MHz": 107}, "O": {"Vzz_1e21_V_per_m2": 8.78, "asymmetry": 0.13, "isotope": "17O", "quadrupole_coupling_size_MHz": 5.44, "highest_NQR_line_MHz": 1.63}}}, "ground_state": {"method": "r²SCAN+rVV10", "program": "dft", "energy_above_hull_meV_per_atom": 156, "magnetic_order": "none"}, "notes_on_the_results": {"notes": ["By Löwdin's projections, As's p orbital along the axis of Vzz holds 1.01 electrons, and the two across it 0.58 each on average. These counts move charge from anions to cations, so they compare only between sites with like neighbours, and to about 0.03 electron. In our tests such counts followed large changes of a gradient, but not always those of about 10%.", "The remaining notes are on the crystal's structure and ground state.", "Another structure of this formula, one built by analogy with a form of LaAsO₃, in space group P2_1/m, lies 82 meV per atom below the crystal."]}, "run_times": {"this_property": ["r²SCAN+rVV10 single point with electric field gradients (10 atoms, 245 k-points): 13 s on 4 vCPUs (AMD EPYC).", "r²SCAN+rVV10 single point (10 atoms, 245 k-points): 19 s on 4 vCPUs (AMD EPYC).", "Together these used 2.1 vCPU-minutes."]}}